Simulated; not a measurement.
{"formula": "CaFe6As4", "space_group": "P-6m2", "property": "magnetic ground state among collinear orders", "method": {"name": "r²SCAN", "program": "dft", "known_error": "On metals of V to Ni other than oxides and halides in our tests, it told rightly whether a magnet has a net moment or is an antiferromagnet in 82 of 96, made strong magnets' net moments 14% too large on average, and gave moments to 13 of 22 that have no magnetic order. Its competing phases and elements may have used any of our builds. Put on one zero, their energies agreed within 0.13 meV per atom in nine of ten, but about one magnetic run in fifty ended in another state."}, "notes": ["The moments are spins alone, and a site's is that within a sphere whose radius is about 0.4 of its atom's shortest bond.", "A label such as Fe1 counts that element's sites, in the structure's order.", "r²SCAN puts the magnetic metals Cr, Fe and Co too low in energy beside many of their compounds, so one that has been made can seem unstable, most of all where that element is among its competing phases.", "Plain r²SCAN's moments in the antiferromagnetic metals that we tested were about right where the measured ones are large, but 1 to 2 μB too high where those are about 2 μB or less. Plain r²SCAN also gives moments, small or large, to many metals that have no magnetic order."], "caution": "Some of these results are doubtful; see the notes after them.", "values": {"magnetic_order": "antiferromagnetic", "kind_of_order_is_decided_in_this_method": true, "net_moment_μB_per_formula_unit": 0.0, "site_moments_μB": {"Fe1": [2.86, -2.86, 2.82, -2.82], "Fe2": [2.62, -2.62, 2.56, -2.56]}, "list_of_orders": [{"order": "the ground state's order (spins opposed in none of the Fe2–Fe2 pairs at 2.52 Å, half of the Fe1–Fe2 pairs at 2.98 Å and 2/3 of the Fe1–Fe1 pairs at 4.48 Å)", "energy_meV_per_magnetic_atom": -58}, {"order": "spins opposed in none of the Fe2–Fe2 pairs at 2.52 Å, half of the Fe1–Fe2 pairs at 2.98 Å and none of the Fe1–Fe1 pairs at 4.48 Å", "energy_meV_per_magnetic_atom": -21}, {"order": "spins opposed in none of the Fe2–Fe2 pairs at 2.52 Å, all of the Fe1–Fe2 pairs at 2.98 Å and none of the Fe1–Fe1 pairs at 4.48 Å", "energy_meV_per_magnetic_atom": -1.0}, {"order": "parallel spins", "energy_meV_per_magnetic_atom": 0}]}, "structure": {"cell": {"a": 7.041, "c": 3.886}, "sites": [["Ca", "1a", 0, 0, 0], ["Fe", "3j", 0.5494, 0.4506, 0], ["Fe", "3k", 0.2129, 0.7871, 0.5], ["As", "1c", "1/3", "2/3", 0], ["As", "3k", 0.8205, 0.1795, 0.5]], "relaxed_in": "r²SCAN", "starting_structure": "a calculated one from the Alexandria database"}, "ground_state": {"method": "r²SCAN", "program": "dft", "energy_above_hull_meV_per_atom": 100}, "notes_on_the_results": {"notes": ["By their coarse meshes of k-points, the list's energies can be several meV off.", "Spins are parallel out to 2.54 Å, and opposed in half of the Fe1–Fe2 pairs at 3.00 Å and in all of the Fe1–Fe1 pairs at 3.89 Å.", "This is the lowest state found from 16 collinear starts. The list's distances and energies, per Fe, are from rougher runs with fewer k-points, on the structure relaxed from parallel spins. With the two compared states relaxed and with the full k-points, this state lies 68 meV per Fe below parallel spins. The list leaves out further states, from +12.8 up.", "In its magnetic order, a distortion strains the crystal by up to 0.5% and shifts atoms by up to 0.04 Å, which is averaged out in the structure that is given."]}}